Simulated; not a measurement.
{"formula": "C12H10N2", "space_group": "Pc", "property": "effective masses", "method": {"name": "r²SCAN+rVV10 without spin–orbit coupling or phonons, as the bare bands' conductivity masses, averaged over each edge's carriers at 300 K", "program": "The DFT code and BoltzTraP2 26.3.1"}, "notes": ["A carrier's mass is the harmonic mean over directions.", "The distance to the next band is the least at one k-point, among the states within 0.1 eV of the edge.", "Coordinates of k are in the reciprocal axes of the conventional cell.", "The remaining notes are on the crystal's structure and ground state.", "In a crystal of molecules, the gap in r²SCAN+rVV10 was typically 35 to 45% narrower than by G₀W₀ in our tests."], "caution": "Some of these results are doubtful; see the notes after them.", "structure": {"cell": {"a": 7.307, "b": 5.376, "c": 13.189, "beta": 118.21}, "sites": [["C", "2a", 0, 0.0232, 0], ["C", "2a", 0.0914, -0.0017, 0.9292], ["C", "2a", 0.1724, 0.3822, 0.0777], ["C", "2a", 0.2336, 0.1786, 0.934], ["C", "2a", 0.2727, 0.3758, 0.0112], ["C", "2a", 0.33, 0.1547, 0.8598], ["C", "2a", 0.4803, 0.3062, 0.8642], ["C", "2a", 0.5637, 0.1063, 0.7166], ["C", "2a", 0.5841, 0.2962, 0.794], ["C", "2a", 0.6772, 0.1204, 0.6573], ["C", "2a", 0.7186, 0.4921, 0.8045], ["C", "2a", 0.8047, 0.3261, 0.6746], ["H", "2a", 0.0502, 0.1565, 0.3694], ["H", "2a", 0.2021, 0.5345, 0.1377], ["H", "2a", 0.2718, 0.003, 0.7978], ["H", "2a", 0.3779, 0.5257, 0.0195], ["H", "2a", 0.4634, -0.0521, 0.7043], ["H", "2a", 0.5337, 0.4569, 0.9268], ["H", "2a", 0.6716, -0.0281, 0.6003], ["H", "2a", 0.7381, 0.3572, 0.3638], ["H", "2a", 0.8954, 0.3447, 0.6294], ["H", "2a", 0.8879, 0.1139, 0.4964], ["N", "2a", 0.0373, 0.2095, 0.074], ["N", "2a", 0.8253, 0.4892, 0.2469]], "relaxed_in": "r²SCAN+rVV10", "starting_structure": "a measured one from the Crystallography Open Database"}, "values": {"electron_mass_mₑ": 1.4, "electron_masses_by_direction_mₑ": {"at 5° from a": 0.63, "along b": 3.1, "at 5° from the normal to the ab plane": 6.2}, "electron_density_of_states_mass_mₑ": 2.0, "effective_density_of_conduction_states_at_300_K_per_cm3": 7.2e+19, "conduction_bottom_at": "zone-boundary point k = (0, 0.5, 0)", "distance_to_the_next_conduction_band_eV": 0.0, "hole_mass_mₑ": 4.5, "hole_masses_by_direction_mₑ": {"at 14° from [10−1]": 2.8, "at 21° from [101]": 6.2, "along b": 6.4}, "hole_density_of_states_mass_mₑ": 4.3, "effective_density_of_valence_states_at_300_K_per_cm3": 2.2e+20, "valence_top_at": "Γ", "distance_to_the_next_valence_band_eV": 0.0}, "ground_state": {"method": "r²SCAN+rVV10", "program": "dft", "energy_above_hull_meV_per_atom": 220, "magnetic_order": "none"}, "notes_on_the_results": {"notes": ["The remaining notes are on the crystal's structure and ground state.", "The crystal's relaxation moved far from the starting structure.", "Its volume ends 5% smaller and its cell's b ends 6% shorter than in the measured structure from which it began. The calculation leaves out thermal and zero-point expansion."], "on_the_method": {"known_error": "We have no test on crystals of molecules or on bands as narrow as its holes', whose masses depend strongly on the functional, and whose real carriers often hop as small polarons."}}, "run_times": {"this_property": ["r²SCAN+rVV10 single point with band energies, 6 runs (48 atoms, 24 k-points): from 13 s (bands at 12 k-points) to 1.8 min (bands at 320 k-points) on 16 vCPUs (Intel Xeon), summing to 5.2 min.", "BoltzTraP2, band interpolation and Boltzmann transport (48 atoms, 6 bands, 538 irreducible k-points): 23 s on 4 vCPUs (AMD EPYC).", "Together these used 84 vCPU-minutes."]}}